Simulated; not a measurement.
{"formula": "NaPt3B", "space_group": "P6/mmm", "property": "electron–phonon coupling and superconductivity", "method": {"name": "Harmonic phonons and their coupling to the electrons by linear response in PBEsol, with spin–orbit coupling, and then the isotropic Eliashberg equations, with an assumed μ* of 0.13, the conventional value (arXiv:cond-mat/9604124), which we take at the phonons' root mean square energy", "program": "dft", "known_error": "In our tests on 11 heavy superconductors it gave 0.4 to 3.4 times the measured transition temperatures, and typically 0.8 times."}, "notes": ["The mesh of phonons stands for a supercell 11 Å wide. The electrons' smearing of 0.4 eV, with which the phonons were calculated, can hide a weak charge-density wave. For the sums over the Fermi surface, the phonons and their coupling were interpolated onto a much denser mesh.", "A transition temperature of zero means that none was found down to 0.1 K.", "It's in PBEsol since we don't run r²SCAN's linear response with spin–orbit coupling."], "caution": "Some of these results are doubtful; see the notes after them.", "values": {"electron_phonon_coupling_lambda": 0.22, "lambda_by_the_element_that_moves": {"Na": 0.01, "Pt": 0.18, "B": 0.02}, "three_lowest_branches_share_of_lambda_percent": 30, "most_strongly_coupled_share_of_the_zone_that_gives_half_of_lambda_percent": 45, "superconducting_temperature_K": 0.0, "superconducting_temperature_at_other_mu_star_K": {"0.10": 0, "0.16": 0}, "superconducting_temperature_anisotropic_K": 0.0, "sommerfeld_coefficient_with_phonon_enhancement_mJ_per_K2_per_mol_of_formula_units": 4.3, "states_of_both_spins_at_fermi_level_per_eV_per_atom": 0.3, "plasma_energy_eV": 5.1, "root_mean_square_fermi_speed_1e6_m_per_s": 0.7, "coupling_weighted_logarithmic_mean_phonon_energy_meV": 13, "coupling_weighted_root_mean_square_phonon_energy_meV": 26, "lambda_times_mean_square_phonon_energy_meV2": 140, "phonon_energy_below_which_half_of_lambda_lies_meV": 11, "highest_phonon_energy_meV": 78}, "structure": {"cell": {"a": 5.56, "c": 5.523}, "sites": [["Na", "1a", 0, 0, 0], ["Na", "1b", 0, 0, 0.5], ["Pt", "6i", 0.5, 0, 0.2577], ["B", "2c", "1/3", "2/3", 0]], "relaxed_in": "r²SCAN", "starting_structure": "a calculated one from the Materials Project"}, "ground_state": {"method": "r²SCAN", "program": "dft", "energy_above_hull_meV_per_atom": 0, "magnetic_order": "none"}, "notes_on_the_results": {"notes": ["The values aren't for the structure given, but for the one to which it relaxes again in PBEsol without spin–orbit coupling, where its volume is 1.4% smaller.", "With an eighth of the points on the mesh for the Fermi surface, λ comes out 2% lower. The full mesh's density of states is within 3% of the converged one. The phonons' own mesh wasn't refined.", "The remaining notes are on the crystal's structure and ground state.", "Learned potentials relaxed some other structures of this formula and put them higher, and DFT didn't calculate them, so one may still be lower."]}, "run_times": {"this_property": ["PBEsol single point, 2 runs (10 atoms): 4 s (4×4×4 k-mesh) and 8 s (9×9×9 k-mesh) on 4 vCPUs (AMD EPYC).", "PBEsol relaxation (10 atoms, 7×7×7 k-mesh, 5 steps): 11 s on 4 vCPUs (AMD EPYC).", "PBEsol+SOC DFPT electron–phonon coupling with its ground state, Boltzmann resistivity and Eliashberg equations (10 atoms, 6×6×6 k-mesh, 2×2×2 q-mesh, 16×16×16 fine k- and q-mesh): 24 min on 60 vCPUs (Intel Xeon).", "Together these used 24 vCPU-hours."]}}